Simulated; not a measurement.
{"material": "amorphous SiO₂/largely crystalline HfO₂ with an oxide layer of 50% Mo and 50% Ti", "family": "dipole layers between amorphous silica and largely crystalline hafnia", "design": {"dopant": "Mo", "codopant": "Ti", "share": 50}, "added_cations_1e14_per_cm2": {"Mo": 3.63, "Ti": 3.63}, "method": "Learned potentials made this structure. NEP89 quenched the two films, and PET-MAD relaxed them, and then, with every mass set to 25 u, melted the middle of the stack at 5000 K, held it at 3200 K for 4.5 ps, cooled it to 1400 K in 9 ps and then to 100 K, and relaxed it. r²SCAN at 500 eV (PAW, Γ point, dipole correction) then relaxed it for up to 12 steps, towards 0.12 eV/Å. Atoms tagged 0 stayed where the potentials put them, and those tagged 2 moved as one body. The undoped stacks' and crystalline oxides' values were calculated beforehand in the DFT code, with the same PAW files. A threshold shift is the vacuum step of a blank, which is the same stack with a layer of HfO₂, less this stack's.", "check_against_measurements": "This method missed its check: for six elements, differences between mean shifts were 0.32 V off, where 0.25 was allowed and predicting no change gives 0.44. That supports a large change's direction, and not its size. The other quantities are unchecked. No measured shift was compared for Mo. Measured with Ti alone, in other stacks: about +0.25 V for 1 nm of its oxide (Maeng et al., Applied Physics Letters 96, 082905, 2010).", "limits": "There is no silicon channel, gate metal or fixed charge, and the layer was put at the interface by hand. The potentials have no explicit long-range electrostatics. PET-MAD's energies favour large dipoles more than r²SCAN's do, so it probably exaggerates differences between layers. The slab's free faces can set its gap. The melt's height is fixed by an assumed volume for each oxide, which the added thickness mostly repeats.", "note": "This is one small glass. Its step scatters from glass to glass by 0.6 to 1.2 V, depending on the layer, so only the mean of many is a prediction. A state's shares are as the DFT code divides it among the atoms, and another division would give other shares.", "zero_of_the_shifts": "The blank only adds HfO₂ to HfO₂, which should shift nothing, yet its vacuum step lies 0.26 ± 0.05 V from that of the stack with no layer, for an unknown cause. So the zero of these shifts is unsure by about that much, and those from the blank were mostly more negative than the measured ones.", "threshold_shift_of_all_cells_V": {"mean": -0.268, "standard_error": 0.067, "cells": 127, "mean_from_the_stack_with_no_layer": -0.002}, "r2SCAN": {"vacuum_step_hafnia_less_silica_eV": -2.503, "slab_gap_eV": 2.744, "highest_filled_state_shares": {"O": 0.95, "Si": 0.0, "Hf": 0.04, "Mo": 0.0, "Ti": 0.0}, "lowest_empty_state_shares": {"O": 0.34, "Si": 0.0, "Hf": 0.04, "Mo": 0.42, "Ti": 0.21}, "threshold_shift_V": 0.504, "largest_force_left_eV_per_angstrom": 0.119, "dopants": {"Mo": {"effective_coordination_number": 3.9, "oxygen_bond_angstrom": 1.778, "share_of_its_oxygens_on_Si": 0.0, "share_of_its_oxygens_on_Hf": 0.53}, "Ti": {"effective_coordination_number": 4.72, "oxygen_bond_angstrom": 1.889, "share_of_its_oxygens_on_Si": 0.16, "share_of_its_oxygens_on_Hf": 0.53}}, "Si_O_Si_bridges": 46, "oxygens_on_one_Si": 4, "O_O_bonds": 0}, "HSE06_on_that_structure": {"vacuum_step_hafnia_less_silica_eV": -2.655, "slab_gap_eV": 3.823}, "structure_from_the_learned_potentials": {"cell_angstrom": [10.5, 10.5, 30.0], "elements": "O O O O Si O O Si O O O Si O O Si O O Si O O O O O O O O O O Si O Si O Si O O Si O Si O O O O Si O Si O O Si O O Si Si Si O O Si O O O O O Si Si O Si Si O Si Si Si O O O O O O O O O O O Hf Hf O Hf Hf O O O O O O O O O O O O O Hf O Hf O Hf O O O Hf O O O O Hf O O O O O Hf O Hf O Hf Hf Hf Hf Hf Hf Hf Hf O O O Hf Hf O O Hf O O O Hf O Hf O Mo O Mo O O Ti Mo Ti O O O O Ti O O O Ti O O O O O Mo O O O O", "tags": "1011110101001111001100110100100110001000100101010101011100000001010010011121111122212121112221212222221212111222111122121121111121221222222211121111111111111111111111111111", "positions_angstrom": [[0.81, 1.929, 9.903], [8.316, 8.392, 5.51], [4.453, 3.767, 11.679], [1.3, 0.267, 12.494], [1.673, 1.748, 13.112], [0.132, 6.397, 16.11], [6.318, 6.711, 5.331], [4.544, 2.171, 11.847], [1.421, 1.264, 5.585], [6.829, 1.178, 9.953], [6.534, 1.057, 6.01], [5.37, 5.598, 6.023], [2.694, 8.617, 11.621], [4.507, 5.012, 9.468], [7.08, 9.046, 11.117], [0.718, 2.812, 12.266], [9.181, 1.003, 5.651], [1.27, 0.757, 8.882], [5.644, 9.418, 10.413], [8.88, 1.865, 11.489], [0.269, 9.429, 5.786], [5.67, 9.144, 5.818], [0.075, 6.155, 18.686], [3.291, 7.348, 9.318], [2.613, 5.385, 7.626], [6.631, 5.166, 11.204], [7.86, 4.992, 8.187], [8.038, 2.604, 7.368], [5.006, 5.105, 11.003], [3.978, 0.631, 5.786], [2.709, 4.539, 6.242], [8.846, 6.252, 10.021], [2.942, 7.17, 10.915], [3.137, 3.019, 6.539], [5.168, 0.045, 8.083], [8.206, 8.943, 8.41], [1.332, 9.967, 9.863], [0.126, 0.5, 6.168], [1.202, 4.577, 5.649], [2.591, 0.856, 7.955], [3.292, 1.858, 12.835], [9.595, 8.329, 7.831], [6.825, 8.054, 6.092], [4.21, 6.402, 11.605], [2.78, 1.459, 6.454], [4.319, 1.266, 10.465], [8.992, 4.563, 5.848], [7.894, 6.198, 11.375], [10.44, 6.802, 5.857], [6.109, 1.917, 12.324], [10.389, 5.257, 6.33], [1.337, 9.538, 11.442], [3.793, 6.082, 8.466], [7.486, 10.244, 12.121], [9.66, 3.857, 10.141], [7.375, 1.257, 11.506], [3.939, 5.173, 5.354], [8.042, 10.459, 7.844], [7.034, 8.044, 7.721], [0.086, 0.824, 7.781], [4.993, 6.322, 7.423], [9.786, 8.22, 6.216], [7.77, 4.099, 6.838], [8.232, 9.023, 9.98], [9.235, 4.966, 9.057], [5.43, 0.362, 9.659], [6.305, 4.276, 6.179], [5.329, 0.082, 6.46], [10.26, 2.592, 10.959], [7.97, 1.132, 6.733], [10.423, 5.112, 7.965], [0.087, 8.546, 11.782], [7.09, 0.477, 20.668], [0.249, 1.781, 19.168], [5.77, 7.079, 24.615], [7.051, 3.051, 20.242], [4.612, 10.324, 21.048], [10.032, 3.641, 16.995], [1.332, 1.97, 14.691], [2.878, 6.083, 16.118], [8.533, 1.828, 22.852], [1.813, 8.825, 24.241], [4.399, 0.076, 23.142], [1.557, 6.297, 10.984], [9.646, 3.578, 23.142], [6.508, 5.027, 20.535], [5.811, 5.322, 22.659], [9.751, 3.407, 21.064], [1.923, 7.068, 20.842], [8.478, 5.271, 19.85], [8.212, 7.074, 24.667], [2.96, 0.076, 24.666], [3.284, 5.326, 22.854], [5.171, 5.3, 19.126], [0.519, 7.078, 24.613], [1.772, 4.109, 20.509], [5.77, 3.575, 24.617], [0.562, 8.824, 22.656], [2.96, 3.575, 24.669], [1.812, 5.325, 24.241], [8.211, 0.075, 24.665], [7.065, 8.824, 24.242], [7.8, 9.668, 16.408], [1.813, 1.823, 24.241], [4.626, 3.81, 21.073], [0.561, 5.326, 22.655], [9.703, 0.026, 20.997], [0.403, 8.901, 20.436], [4.86, 2.894, 18.185], [3.283, 1.827, 22.853], [8.535, 8.825, 22.852], [8.532, 5.327, 22.851], [1.568, 7.088, 17.55], [7.411, 8.971, 18.782], [2.362, 3.589, 17.098], [1.874, 8.416, 15.986], [8.211, 3.577, 24.669], [5.811, 1.818, 22.659], [4.036, 4.629, 17.348], [0.56, 1.817, 22.657], [1.546, 1.893, 20.606], [3.308, 1.807, 19.925], [7.063, 1.824, 24.243], [3.279, 8.755, 20.367], [6.334, 9.122, 20.587], [3.339, 5.46, 20.44], [8.726, 1.746, 20.258], [0.05, 5.262, 20.488], [4.398, 3.577, 23.145], [5.294, 1.819, 20.175], [2.96, 7.075, 24.667], [5.811, 8.823, 22.659], [1.887, 10.226, 20.864], [9.649, 0.076, 23.14], [7.063, 5.325, 24.243], [3.283, 8.826, 22.852], [0.52, 3.578, 24.611], [4.398, 7.078, 23.142], [5.771, 0.077, 24.615], [0.519, 0.076, 24.613], [8.342, 1.078, 18.354], [1.061, 2.227, 16.657], [9.804, 8.738, 18.61], [9.649, 7.076, 23.14], [7.073, 7.146, 20.468], [5.6, 6.861, 15.266], [5.567, 0.639, 18.464], [9.0, 10.129, 17.568], [1.214, 6.713, 13.624], [4.885, 8.765, 19.09], [8.501, 7.07, 19.217], [4.411, 1.454, 16.934], [5.923, 9.441, 17.638], [2.873, 5.889, 18.554], [10.341, 0.346, 16.698], [2.705, 0.983, 17.136], [9.74, 7.224, 20.958], [0.214, 6.767, 12.163], [7.079, 7.124, 14.522], [7.109, 7.579, 11.731], [9.067, 5.949, 12.468], [2.478, 7.272, 14.811], [5.484, 7.848, 16.745], [8.515, 4.918, 15.144], [4.53, 2.587, 15.666], [8.118, 6.331, 17.534], [1.897, 8.625, 18.869], [9.333, 5.274, 16.553], [5.431, 5.18, 15.896], [5.168, 10.454, 16.192], [4.269, 7.464, 14.182], [4.449, 7.132, 21.092]]}, "structure_after_r2SCAN": {"cell_angstrom": [10.5, 10.5, 30.0], "elements": "O O O O Si O O Si O O O Si O O Si O O Si O O O O O O O O O O Si O Si O Si O O Si O Si O O O O Si O Si O O Si O O Si Si Si O O Si O O O O O Si Si O Si Si O Si Si Si O O O O O O O O O O O Hf Hf O Hf Hf O O O O O O O O O O O O O Hf O Hf O Hf O O O Hf O O O O Hf O O O O O Hf O Hf O Hf Hf Hf Hf Hf Hf Hf Hf O O O Hf Hf O O Hf O O O Hf O Hf O Mo O Mo O O Ti Mo Ti O O O O Ti O O O Ti O O O O O Mo O O O O", "tags": "1011110101001111001100110100100110001000100101010101011100000001010010011121111122212121112221212222221212111222111122121121111121221222222211121111111111111111111111111111", "positions_angstrom": [[0.809, 1.915, 9.92], [8.316, 8.392, 5.51], [4.446, 3.74, 11.672], [1.28, 0.213, 12.442], [1.659, 1.667, 13.093], [0.4, 5.878, 15.919], [6.318, 6.711, 5.331], [4.529, 2.142, 11.837], [1.421, 1.264, 5.585], [6.822, 1.162, 9.959], [6.534, 1.057, 6.01], [5.37, 5.598, 6.023], [2.678, 8.58, 11.59], [4.499, 5.001, 9.462], [7.089, 9.039, 11.117], [0.699, 2.766, 12.296], [9.181, 1.003, 5.651], [1.27, 0.757, 8.882], [5.652, 9.398, 10.411], [8.865, 1.862, 11.481], [0.269, 9.429, 5.786], [5.67, 9.144, 5.818], [0.324, 5.713, 18.503], [3.326, 7.372, 9.293], [2.613, 5.385, 7.626], [6.61, 5.178, 11.223], [7.86, 4.992, 8.187], [8.038, 2.604, 7.368], [4.987, 5.084, 10.996], [3.978, 0.631, 5.786], [2.709, 4.539, 6.242], [8.838, 6.252, 10.019], [2.919, 7.149, 10.86], [3.137, 3.019, 6.539], [5.168, 0.045, 8.083], [8.206, 8.943, 8.41], [1.312, 9.94, 9.833], [0.126, 0.5, 6.168], [1.202, 4.577, 5.649], [2.591, 0.856, 7.955], [3.27, 1.823, 12.81], [9.595, 8.329, 7.831], [6.825, 8.054, 6.092], [4.144, 6.356, 11.592], [2.78, 1.459, 6.454], [4.31, 1.24, 10.458], [8.992, 4.563, 5.848], [7.897, 6.189, 11.378], [10.44, 6.802, 5.857], [6.091, 1.898, 12.324], [10.389, 5.257, 6.33], [1.317, 9.487, 11.402], [3.793, 6.082, 8.466], [7.481, 10.237, 12.125], [9.671, 3.859, 10.148], [7.365, 1.249, 11.509], [3.939, 5.173, 5.354], [8.042, 10.459, 7.844], [7.034, 8.044, 7.721], [0.086, 0.824, 7.781], [4.993, 6.322, 7.423], [9.786, 8.22, 6.216], [7.77, 4.099, 6.838], [8.238, 9.019, 9.981], [9.235, 4.966, 9.057], [5.428, 0.342, 9.657], [6.305, 4.276, 6.179], [5.329, 0.082, 6.46], [10.254, 2.582, 10.967], [7.97, 1.132, 6.733], [10.423, 5.112, 7.965], [0.081, 8.482, 11.763], [7.361, 0.016, 20.5], [0.67, 1.338, 18.814], [6.067, 6.619, 24.409], [7.3, 2.598, 20.033], [4.893, 9.868, 20.842], [10.198, 3.219, 16.984], [1.357, 1.75, 14.682], [3.103, 5.654, 15.894], [8.829, 1.368, 22.647], [2.109, 8.365, 24.035], [4.696, -0.384, 22.936], [1.53, 6.282, 10.844], [9.943, 3.118, 22.936], [6.76, 4.585, 20.321], [6.108, 4.862, 22.453], [10.04, 2.907, 20.841], [2.215, 6.598, 20.657], [8.743, 4.811, 19.661], [8.509, 6.614, 24.462], [3.257, -0.384, 24.46], [3.58, 4.866, 22.648], [5.438, 4.812, 18.901], [0.816, 6.618, 24.407], [2.033, 3.653, 20.298], [6.067, 3.115, 24.411], [0.859, 8.364, 22.45], [3.257, 3.115, 24.463], [2.109, 4.865, 24.035], [8.508, -0.385, 24.46], [7.361, 8.364, 24.037], [7.961, 9.242, 16.239], [2.11, 1.363, 24.036], [4.903, 3.363, 20.87], [0.858, 4.866, 22.449], [10.031, -0.381, 20.776], [0.68, 8.439, 20.225], [5.1, 2.409, 17.948], [3.58, 1.367, 22.647], [8.831, 8.365, 22.646], [8.829, 4.867, 22.645], [1.818, 6.62, 17.345], [7.699, 8.521, 18.615], [2.585, 3.168, 17.012], [2.126, 7.999, 15.86], [8.508, 3.117, 24.463], [6.107, 1.358, 22.454], [4.272, 4.175, 17.15], [0.857, 1.357, 22.451], [1.802, 1.399, 20.384], [3.579, 1.359, 19.766], [7.36, 1.364, 24.038], [3.558, 8.29, 20.158], [6.6, 8.649, 20.371], [3.589, 4.999, 20.241], [8.922, 1.286, 20.083], [0.307, 4.791, 20.278], [4.694, 3.117, 22.94], [5.549, 1.356, 19.939], [3.257, 6.615, 24.461], [6.108, 8.363, 22.453], [2.171, 9.762, 20.663], [9.946, -0.384, 22.934], [7.36, 4.865, 24.038], [3.58, 8.366, 22.646], [0.817, 3.118, 24.405], [4.695, 6.618, 22.937], [6.067, -0.383, 24.409], [0.816, -0.384, 24.407], [8.647, 0.616, 18.198], [1.246, 1.805, 16.692], [10.073, 8.254, 18.406], [9.946, 6.616, 22.934], [7.341, 6.68, 20.279], [5.825, 6.384, 15.128], [5.861, 0.176, 18.241], [9.222, 9.646, 17.381], [1.366, 6.561, 13.477], [5.157, 8.31, 18.899], [8.77, 6.621, 19.014], [4.621, 0.958, 16.735], [6.181, 8.971, 17.399], [3.149, 5.468, 18.36], [10.547, -0.176, 16.487], [2.922, 0.53, 16.999], [10.023, 6.766, 20.768], [0.24, 6.7, 12.094], [7.311, 6.622, 14.396], [7.138, 7.579, 11.755], [9.093, 5.897, 12.44], [2.723, 6.916, 14.626], [5.799, 7.279, 16.67], [8.756, 4.382, 14.996], [4.727, 2.028, 15.42], [8.371, 5.916, 17.347], [2.155, 8.152, 18.696], [9.568, 4.809, 16.391], [5.618, 4.666, 15.654], [5.286, 9.872, 16.027], [4.545, 7.154, 14.102], [4.744, 6.662, 20.886]]}, "run_times": ["melt and quench of 2 cells with the learned potential PET-MAD, 64 runs (172 atoms): 2,129 to 6,232 s each on 4 vCPUs (AMD EPYC, Intel Xeon).", "r²SCAN relaxation, 128 runs (172 atoms): 163 to 1,168 s each on 16 vCPUs (AMD EPYC, Intel Xeon).", "HSE06 single point, 4 runs (172 atoms): 788 to 1,011 s each on 16 vCPUs (AMD EPYC)."]}